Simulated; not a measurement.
{"formula": "MoCr2Ir5", "space_group": "Fmm2", "property": "plasma frequency and Fermi velocity", "method": {"name": "r²SCAN", "program": "The DFT code and BoltzTraP2 26.3.1", "known_error": "In our tests on 28 metals, its plasma frequencies missed the measured ones by 13% in the median and were mostly too high, most of all in the magnets Fe and FeSn, at 1.7 and 2.6 times the measured."}, "notes": ["BoltzTraP2 interpolated the bands from 3978 irreducible k-points. The sums over the Fermi surface are at 300 K, without spin–orbit coupling. The plasma frequency is Drude's, unscreened. All electrons are taken to have one mean free path λ, which isn't calculated. Correlations that make electrons heavier are left out.", "These are the figures of the magnetic order that is given, and can change much with that order.", "The remaining notes are on the crystal's structure and ground state.", "r²SCAN puts the magnetic metals Cr, Fe and Co too low in energy beside many of their compounds, so one that has been made can seem unstable, most of all where that element is among its competing phases.", "r²SCAN can give a metal moments that are too large, or that the real one lacks, and can choose the wrong order."], "values": {"plasma_frequency_eV": 3.4, "rms_fermi_velocity_1e5_m_per_s": 3.48, "resistivity_times_mean_free_path_1e-16_ohm_m2": 16.1, "lowest_plasma_frequency_eV": 3.18, "highest_plasma_frequency_eV": 3.65, "resistivity_times_mean_free_path_along_best_axis_1e-16_ohm_m2": 14.1, "resistivity_times_mean_free_path_along_worst_axis_1e-16_ohm_m2": 20.1}, "structure": {"cell": {"a": 5.458, "b": 8.704, "c": 9.434}, "sites": [["Mo", "4a", 0, 0, 0], ["Cr", "8c", 0, 0.244, 0.3317], ["Ir", "4a", 0, 0, 0.5026], ["Ir", "8b", 0.25, 0.25, 0.0815], ["Ir", "8d", 0.247, 0, 0.7581]], "relaxed_in": "r²SCAN", "starting_structure": "a calculated one from the Alexandria database"}, "ground_state": {"method": "r²SCAN", "program": "dft", "energy_above_hull_meV_per_atom": 36, "magnetic_order": "antiferromagnetic"}, "notes_on_the_results": {"notes": ["The plasma frequency is 3.65 eV along a, 3.35 along b and 3.18 along c, with a root mean square of 3.40. On their own k-mesh, these sums have 0.51 states per eV and atom at the Fermi level.", "The resistivity times λ is 14.1 × 10⁻¹⁶ Ω m² along a, 15.4 along b and 20.1 along c, with a harmonic mean of 16.1."]}, "run_times": {"this_property": ["r²SCAN single point with band energies, 13 runs (8 atoms, 864 k-points, spin-polarised): from 31 s (bands at 205 k-points) to 70 s (bands at 663 k-points) on 16 vCPUs, summing to 13 min.", "BoltzTraP2, band interpolation and Boltzmann transport, 3 runs (8 atoms, 16 bands): from 9 s (516 irreducible k-points) to 22 s (1,403 irreducible k-points) on 4 vCPUs (AMD EPYC), summing to 41 s.", "BoltzTraP2, band interpolation and Boltzmann transport (8 atoms, 16 bands, 3,978 irreducible k-points): 75 s on 32 vCPUs (AMD EPYC).", "Together these used 4.1 vCPU-hours."]}}